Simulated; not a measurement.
{"formula": "C14H10CoN6O4", "space_group": "Cc", "property": "orbital make-up of the electronic states", "method": {"name": "r²SCAN+rVV10, with Löwdin's projections of the states", "program": "our DFT code", "known_error": "In our tests on 61 crystals, our DFT code and VASP agreed within 0.05 eV on a centre and 1 point on a share nine times in ten, but another choice of orbitals often changes a share by 10 to 60% of itself, and typically moves a centre by 0.1 eV, or by 0.3 for an early metal's d and 0.7 for a metal's p."}, "notes": ["Our DFT code projects the states on free atoms' orbitals, made orthogonal by Löwdin's method, and our own script averages over energy, so counts and shares are approximate.", "A shell's centre is the mean energy of the middle 80% of its filled states, over all its element's atoms, and its marks are the means around their 10% and 90% points. Its count includes its share of the bonds, so a formally empty shell has one too.", "Energies are from the valence-band top, and states are counted down to −12 eV. A shell may have gaps between its marks, so its centre is a mean and needn't be a level. Weight in a distant band can pull a mark far out, and the centre too.", "The shares of the highest filled and the lowest empty state are means over any states that are degenerate with them. Those within 0.3 eV can differ, since a flatter band nearby can outweigh that state.", "The rest of the states lies in shells that aren't named, such as most elements' outer s, or in no orbital, as between the atoms. Most metals' empty p shells aren't projected on, so their neighbours' counts and shares take in part of that weight.", "The remaining notes are on the crystal's structure and ground state.", "Without a U, the gap in r²SCAN+rVV10 of a compound with moments on an open d shell can be several times too narrow.", "r²SCAN+rVV10 can choose the wrong magnetic order, or give one to a crystal that really has none."], "caution": "Some of these results are doubtful; see the notes after them.", "values": {"filled_shells": {"Co 3d": {"electrons_per_atom": 7.2, "centre_eV": -1.77, "lower_mark_eV": -4.9, "upper_mark_eV": 0.0}, "C 2p": {"electrons_per_atom": 2.5, "centre_eV": -5.56, "lower_mark_eV": -9.9, "upper_mark_eV": -1.7}, "O 2p": {"electrons_per_atom": 4.7, "centre_eV": -4.8, "lower_mark_eV": -8.5, "upper_mark_eV": -2.1}, "N 2p": {"electrons_per_atom": 3.2, "centre_eV": -5.93, "lower_mark_eV": -11.1, "upper_mark_eV": -2.2}, "H 1s": {"electrons_per_atom": 0.6, "centre_eV": -6.76, "lower_mark_eV": -10.6, "upper_mark_eV": -4.1}}, "shares_within_0.3_eV_of_the_valence_band_top_percent": {"Co 3d": 87, "O 2p": 7, "N 2p": 3, "C 2p": 2, "the rest": 1}, "shares_within_0.3_eV_of_the_conduction_band_bottom_percent": {"Co 3d": 79, "N 2p": 10, "C 2p": 6, "O 2p": 4, "the rest": 2}, "shares_of_the_highest_filled_state_percent": {"Co 3d": 86, "O 2p": 7, "N 2p": 4, "C 2p": 3, "the rest": 1}, "shares_of_the_lowest_empty_state_percent": {"Co 3d": 79, "N 2p": 10, "C 2p": 6, "O 2p": 3, "the rest": 2}}, "structure": {"cell": {"a": 14.341, "b": 12.192, "c": 9.085, "beta": 108.8}, "sites": [["Co", "4a", -0.0012, 0.1268, -0.0009], ["C", "4a", 0.0039, 0.3981, 0.1941], ["C", "4a", 0.0419, 0.0397, 0.3075], ["C", "4a", 0.0841, 0.2451, 0.6833], ["C", "4a", 0.1245, 0.2972, 0.5836], ["C", "4a", 0.1321, 0.2595, 0.8426], ["C", "4a", 0.2095, 0.3633, 0.6383], ["C", "4a", 0.218, 0.3237, 0.8963], ["C", "4a", 0.2581, 0.3778, 0.7951], ["C", "4a", 0.3194, 0.014, 0.0887], ["C", "4a", 0.3309, 0.0905, 0.5336], ["C", "4a", 0.4021, 0.0579, 0.197], ["C", "4a", 0.4207, 0.1476, 0.5852], ["C", "4a", 0.4483, 0.4814, 0.2056], ["C", "4a", 0.4925, -0.0009, 0.7492], ["O", "4a", 0.0772, 0.0096, 0.4454], ["O", "4a", 0.0757, 0.1136, 0.241], ["O", "4a", 0.4116, 0.4886, 0.5678], ["O", "4a", 0.4152, 0.4057, 0.2701], ["N", "4a", 0.1111, 0.2227, 0.9713], ["N", "4a", 0.1781, 0.2589, 0.0962], ["N", "4a", 0.2424, 0.3191, 0.054], ["N", "4a", 0.27, 0.1593, 0.4276], ["N", "4a", 0.3159, 0.2512, 0.4139], ["N", "4a", 0.4066, 0.2461, 0.5081], ["H", "4a", 0.0176, 0.1969, 0.6397], ["H", "4a", 0.0547, 0.4605, 0.8346], ["H", "4a", 0.0736, 0.3549, 0.2306], ["H", "4a", 0.0893, 0.2876, 0.4597], ["H", "4a", 0.1978, 0.1479, 0.3577], ["H", "4a", 0.238, 0.403, 0.5549], ["H", "4a", 0.2495, 0.0565, 0.0497], ["H", "4a", 0.3023, 0.3519, 0.1392], ["H", "4a", 0.3222, 0.4296, 0.8391], ["H", "4a", 0.3978, 0.1391, 0.2429]], "relaxed_in": "r²SCAN+rVV10", "starting_structure": "a measured one from the Crystallography Open Database"}, "ground_state": {"method": "r²SCAN+rVV10", "program": "our DFT code", "energy_above_hull_meV_per_atom": 239, "magnetic_order": "antiferromagnetic"}, "notes_on_the_results": {"notes": ["What a shell has below the lowest energy that is counted, as in the 2s bands of N, O and F, is left out, so its count can be short. That limit may run through a band here, so the marks and centres of N 2p and H 1s may depend on it."]}, "run_times": {"this_property": ["Our DFT code, r²SCAN+rVV10 single point with density of states (70 atoms, 3×3×3 k-mesh, 252-point k-mesh for the density of states, spin-polarised): 18 min on 16 vCPUs (AMD EPYC)."]}}